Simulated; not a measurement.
{"formula": "Ba6SbAs2I3", "space_group": "C2/m", "property": "orbital make-up of the electronic states", "method": {"name": "r²SCAN+rVV10, with Löwdin's projections of the states", "program": "our DFT code", "known_error": "In our tests on 61 crystals, our DFT code and VASP agreed within 0.05 eV on a centre and 1 point on a share nine times in ten, but another choice of orbitals often changes a share by 10 to 60% of itself, and typically moves a centre by 0.1 eV, or by 0.3 for an early metal's d and 0.7 for a metal's p."}, "notes": ["Our DFT code projects the states on free atoms' orbitals, made orthogonal by Löwdin's method, and our own script averages over energy, so counts and shares are approximate.", "A shell's centre is the mean energy of the middle 80% of its filled states, over all its element's atoms, and its marks are the means around their 10% and 90% points. Its count includes its share of the bonds, so a formally empty shell has one too.", "Energies are from the valence-band top, and states are counted down to −17 eV. A shell may have gaps between its marks, so its centre is a mean and needn't be a level. Weight in a distant band can pull a mark far out, and the centre too.", "The shares of the highest filled and the lowest empty state are means over any states that are degenerate with them. Those within 0.3 eV can differ, since a flatter band nearby can outweigh that state.", "The rest of the states lies in shells that aren't named, such as most elements' outer s, or in no orbital, as between the atoms. Most metals' empty p shells aren't projected on, so their neighbours' counts and shares take in part of that weight.", "The empty d shell of Ba is projected on for the shares, and not for the counts.", "The d shell of Ba is wide enough to take in part of the neighbours' states, so its weight in the filled states can be too high.", "These states are calculated without spin–orbit coupling, which would split Ba 5p, I 5p and Sb 5p.", "The remaining notes are on the crystal's structure and ground state.", "The gap in r²SCAN+rVV10 is typically 20 to 30% too narrow, by our tests."], "values": {"filled_shells": {"Ba 5p": {"electrons_per_atom": 6.0, "centre_eV": -13.03, "lower_mark_eV": -13.3, "upper_mark_eV": -12.8}, "Sb 5s": {"electrons_per_atom": 1.8, "centre_eV": -7.14, "lower_mark_eV": -7.7, "upper_mark_eV": -7.1}, "Sb 5p": {"electrons_per_atom": 5.0, "centre_eV": -0.27, "lower_mark_eV": -1.0, "upper_mark_eV": 0.0}, "As 4s": {"electrons_per_atom": 1.8, "centre_eV": -8.37, "lower_mark_eV": -9.5, "upper_mark_eV": -8.3}, "As 4p": {"electrons_per_atom": 5.0, "centre_eV": -0.43, "lower_mark_eV": -0.9, "upper_mark_eV": -0.1}, "I 5p": {"electrons_per_atom": 5.7, "centre_eV": -3.61, "lower_mark_eV": -4.0, "upper_mark_eV": -3.3}}, "shares_within_0.3_eV_of_the_valence_band_top_percent": {"As 4p": 36, "Sb 5p": 33, "Ba 5d": 26, "I 5p": 1, "the rest": 4}, "shares_within_0.3_eV_of_the_conduction_band_bottom_percent": {"Ba 5d": 93, "As 4p": 1, "I 5p": 1, "the rest": 5}, "shares_of_the_highest_filled_state_percent": {"Sb 5p": 41, "As 4p": 28, "Ba 5d": 27, "I 5p": 2, "the rest": 3}, "shares_of_the_lowest_empty_state_percent": {"Ba 5d": 96, "the rest": 4}}, "structure": {"cell": {"a": 8.47, "b": 14.669, "c": 8.697, "beta": 108.97}, "sites": [["Ba", "4i", 0.2757, 0, 0.7909], ["Ba", "8j", 0.2428, 0.1728, 0.2096], ["Sb", "2a", 0, 0, 0], ["As", "4g", 0, 0.3332, 0], ["I", "2d", 0, 0.5, 0.5], ["I", "4h", 0, 0.1638, 0.5]], "relaxed_in": "r²SCAN+rVV10", "starting_structure": "a calculated one from the Alexandria database"}, "ground_state": {"method": "r²SCAN+rVV10", "program": "our DFT code", "energy_above_hull_meV_per_atom": 3, "magnetic_order": "none"}, "notes_on_the_results": {"notes": ["The highest energy at which Ba 5p holds most of the states is −12.62 eV, and the next band begins 4.15 eV above that."]}, "run_times": {"this_property": ["Our DFT code, r²SCAN+rVV10 single point with density of states, 2 runs (12 atoms, 48 k-points, 448-point k-mesh for the density of states): 74 s to 2.0 min each on 16 vCPUs (Intel Xeon).", "Of these, the runs added for the analysis of the shells (methods run: r²SCAN+rVV10) used 31 vCPU-minutes.", "Of these, the runs added for the analysis of the band edges (methods run: r²SCAN+rVV10) used 20 vCPU-minutes.", "A calculation may also rest on runs that weren't added for it."]}}